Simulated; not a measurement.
{"material": "amorphous Hf₆₂Ta₂₀La₁₈ oxide", "family": "optical oxide films and glasses", "design": {"base": "Hf", "second": "La", "second_percent": 18, "third": "Ta", "third_percent": 20, "fourth": null, "fourth_percent": 0}, "nominal_atomic_percent": {"Hf": 20.6, "La": 5.98, "O": 66.78, "Ta": 6.64}, "method": "One cell of this glass, which learned potentials quenched from the melt and DFT then relaxed. One cell's values scatter about the glass's. Springs kept the hot anions from pairing. So fast a quench leaves more disorder than a real glass has, and the composition may really crystallise or unmix. VASP then calculated the cells in r²SCAN+rVV10 at one k-point, without spin. A cell counts as relaxed if no force is over 0.15 eV/Å. A learned potential proposes how the ions follow a strain or a field, and directions in which it slides are pinned. That can leave one cell's modulus a fifth too high. The moduli are Voigt's averages, an upper bound. Neighbours are counted within 1.32 times the cation's usual distance to its three nearest anions, and their means are over the cations. The mean bond length averages each kind of bond's median. The formation energy is from the elements' crystals and molecules, whose runs had their own cutoff and k-meshes, with no correction. The electrons' responses are plain r²SCAN's. The spectrum is of independent electrons on a finer mesh, with the empty bands raised by HSE06's shift. Tauc's line is fitted where α is 30,000 to 200,000 per cm, and no gap is given where it ends well below the cells' lowest transitions. The index is at 633 nm, from ε∞ in a finite field, with that spectrum's dispersion.", "check_against_measurements": {"summary": "Against measurements on dense films and bulk glasses of oxides and oxynitrides, this method's mean error, and its root-mean-square error in a change, were: density 1% low and 5% (45 cases); Young's modulus 18% low and 21% (29 cases); index 1% high and 3% (34 cases); dielectric constant κ 3% low and 37% (76 cases); Tauc gap 13% low and 23% (31 cases, and 1 with no value). Over amorphous materials of all sorts, they were 1% high and 2% for 50 bond lengths, and 1% high and 13% for 53 coordination numbers. No formation energy or thermal conductivity was compared.", "properties": {"density": {"bar": "met", "least_change_taken_as_resolved": "12%"}, "Young's modulus": {"bar": "missed, with an error in a change of 21% (23% among films), against a bar of 11% and 64% for predicting no change", "least_change_taken_as_resolved": "26%"}, "refractive index": {"bar": "missed, with an error in a change of 4.1% among films, against a bar of 3.5% and 19% for predicting no change", "least_change_taken_as_resolved": "7%"}, "dielectric constant κ": {"bar": "missed, with an error in a change of 37% (45% among films), against a bar of 15% and 90% for predicting no change", "least_change_taken_as_resolved": "57%"}, "Tauc gap": {"bar": "missed, with an error in a change of 23%, against a bar of 9% and 39% for predicting no change", "least_change_taken_as_resolved": "26%"}, "mean bond length": {"bar": "missed, with an error in a change of 2.7% among films, against a bar of 2% and 22% for predicting no change", "least_change_taken_as_resolved": "4%"}, "mean coordination number": {"bar": "missed, with an error in a change of 13% (15% among films), against a bar of 10% and 69% for predicting no change", "least_change_taken_as_resolved": "17%"}}}, "atoms_in_the_cell": {"Hf": 20, "La": 5, "O": 65, "Ta": 7}, "density_g_per_cm3": 8.969, "youngs_modulus_gpa": 137.52, "mean_coordination": 6.969, "mean_bond_length_angstrom": 2.171, "formation_energy_ev_per_atom": -3.602, "bulk_modulus_gpa": 117.386, "shear_modulus_gpa": 52.7, "failures": [], "structure_from_the_learned_potential": {"cubic_cell_side_angstrom": 10.776, "positions_angstrom": {"Hf": [[8.235, 5.69, 6.037], [3.699, 5.422, 1.196], [4.312, 1.612, 10.44], [0.11, 7.606, 4.694], [0.803, 4.94, 2.786], [3.283, 3.196, 7.722], [9.284, 9.093, 2.317], [10.679, 2.797, 5.707], [9.467, 1.839, 9.221], [2.735, 8.732, 3.042], [3.33, 5.77, 4.458], [6.136, 3.945, 3.896], [0.491, 10.672, 4.16], [1.003, 5.448, 7.255], [6.604, 2.746, 7.417], [2.937, 8.279, 6.729], [1.428, 3.408, 10.56], [5.937, 0.714, 2.914], [5.248, 6.055, 7.164], [2.724, 2.088, 2.951]], "La": [[1.118, 10.58, 0.555], [6.241, 7.857, 4.016], [9.988, 8.608, 7.997], [9.361, 2.355, 2.316], [6.172, 9.482, 7.984]], "O": [[3.776, 3.659, 0.174], [8.508, 1.821, 6.771], [10.235, 3.875, 9.687], [9.201, 9.46, 0.285], [8.457, 1.578, 0.288], [8.28, 9.766, 6.768], [3.132, 6.135, 6.616], [1.21, 5.929, 4.804], [7.595, 5.771, 4.063], [8.144, 5.819, 0.133], [2.571, 6.662, 2.699], [2.65, 8.791, 0.955], [0.324, 10.578, 6.351], [10.339, 0.193, 2.295], [1.361, 1.741, 4.52], [9.897, 4.632, 1.586], [1.104, 2.96, 1.955], [6.661, 7.243, 6.237], [2.028, 4.558, 8.774], [6.623, 10.205, 4.5], [9.652, 1.237, 4.635], [2.814, 1.244, 6.805], [2.688, 4.133, 3.436], [4.064, 10.302, 10.024], [10.66, 10.693, 9.06], [7.834, 0.262, 9.067], [4.815, 9.236, 2.273], [9.961, 4.597, 6.659], [4.948, 5.446, 2.809], [1.77, 3.746, 6.348], [6.316, 0.808, 6.577], [0.991, 7.502, 6.904], [7.519, 5.744, 8.003], [7.12, 3.94, 5.861], [2.898, 1.333, 1.051], [2.083, 9.531, 8.132], [4.312, 9.839, 6.563], [9.415, 7.292, 5.969], [4.524, 7.729, 8.006], [10.172, 6.322, 8.716], [4.858, 2.581, 2.909], [7.674, 10.456, 2.164], [4.468, 6.967, 0.179], [7.91, 3.304, 8.904], [4.69, 2.742, 6.016], [0.539, 8.67, 2.805], [7.144, 1.925, 3.946], [0.172, 2.11, 7.73], [6.371, 9.14, 10.44], [5.106, 5.295, 5.254], [1.707, 8.988, 4.931], [0.17, 1.816, 10.67], [7.428, 4.085, 2.295], [5.882, 0.891, 0.803], [5.04, 4.304, 8.042], [5.015, 1.866, 8.553], [2.454, 1.96, 9.23], [1.694, 5.18, 0.843], [2.117, 10.7, 2.9], [9.424, 9.464, 4.353], [4.175, 0.557, 4.097], [7.847, 7.612, 2.176], [10.026, 6.532, 3.127], [10.33, 3.843, 4.056], [3.898, 7.828, 4.644]], "Ta": [[8.814, 5.111, 9.334], [4.503, 8.856, 0.401], [8.445, 5.715, 2.143], [7.63, 10.625, 0.151], [8.105, 0.34, 5.5], [4.465, 0.838, 5.895], [1.265, 0.455, 7.792]]}}, "structure_relaxed_by_dft": {"cubic_cell_side_angstrom": 10.675, "positions_angstrom": {"Hf": [[8.146, 5.651, 6.02], [3.7, 5.303, 1.249], [4.285, 1.566, 10.291], [0.104, 7.587, 4.709], [0.794, 4.968, 2.752], [3.252, 3.173, 7.578], [9.223, 8.9, 2.291], [10.509, 2.76, 5.648], [9.391, 1.827, 9.122], [2.723, 8.65, 3.028], [3.294, 5.687, 4.49], [6.062, 3.863, 3.933], [0.501, 10.609, 4.068], [0.982, 5.392, 7.226], [6.567, 2.721, 7.353], [2.891, 8.212, 6.709], [1.491, 3.311, 10.506], [5.886, 0.648, 2.853], [5.21, 6.03, 7.22], [2.699, 2.073, 2.889]], "La": [[1.118, 10.415, 0.479], [6.131, 7.723, 4.002], [9.921, 8.587, 8.001], [9.326, 2.353, 2.231], [6.155, 9.362, 7.866]], "O": [[3.809, 3.613, 0.125], [8.553, 1.794, 6.693], [10.129, 3.831, 9.652], [9.151, 9.27, 0.251], [8.362, 1.537, 0.273], [8.248, 9.658, 6.701], [3.089, 6.075, 6.631], [1.186, 5.912, 4.742], [7.526, 5.728, 4.064], [7.941, 5.73, 0.147], [2.566, 6.59, 2.7], [2.612, 8.607, 0.936], [0.314, 10.632, 6.236], [10.232, 0.131, 2.211], [1.339, 1.775, 4.432], [9.804, 4.692, 1.557], [1.037, 2.989, 1.97], [6.565, 7.262, 6.286], [2.016, 4.472, 8.698], [6.479, 10.076, 4.513], [9.544, 1.269, 4.476], [2.838, 1.241, 6.655], [2.712, 4.122, 3.325], [3.948, 10.2, 9.956], [10.538, 10.663, 8.943], [7.775, 0.224, 8.959], [4.776, 9.124, 2.23], [9.833, 4.56, 6.659], [4.947, 5.425, 2.88], [1.778, 3.77, 6.218], [6.34, 0.805, 6.519], [0.955, 7.432, 6.83], [7.372, 5.658, 7.954], [7.131, 3.851, 5.786], [2.732, 1.48, 0.914], [1.959, 9.44, 8.091], [4.255, 9.752, 6.526], [9.293, 7.25, 5.949], [4.423, 7.683, 8.065], [10.057, 6.297, 8.694], [4.81, 2.529, 2.822], [7.608, 10.286, 2.153], [4.486, 6.806, 0.202], [7.827, 3.258, 8.835], [4.698, 2.729, 5.839], [0.589, 8.608, 2.813], [7.042, 1.837, 3.965], [0.245, 2.194, 7.683], [6.303, 9.021, 10.297], [5.099, 5.288, 5.305], [1.702, 8.976, 4.921], [0.165, 1.784, 10.607], [7.352, 3.994, 2.326], [5.826, 0.829, 0.76], [5.016, 4.205, 7.954], [4.97, 1.787, 8.407], [2.448, 1.889, 9.069], [1.717, 5.127, 0.824], [2.123, 10.63, 2.776], [9.323, 9.41, 4.316], [4.112, 0.508, 4.003], [7.654, 7.539, 2.125], [9.853, 6.662, 3.052], [10.204, 3.904, 4.05], [3.823, 7.742, 4.663]], "Ta": [[8.717, 5.053, 9.28], [4.449, 8.7, 0.364], [8.294, 5.667, 2.135], [7.577, 10.468, 0.143], [8.07, 0.313, 5.399], [4.516, 0.803, 5.779], [1.303, 0.537, 7.698]]}}, "run_times": ["melt and quench on the learned potential PET-MAD-S 1.6 (with VASP's single points, to correct its pressure), 6 runs (96 to 102 atoms): 4,973 to 8,378 s each on 4 vCPUs (AMD EPYC).", "r²SCAN+rVV10 relaxation in VASP, 6 runs (96 to 102 atoms): 533 to 1,515 s each on 16 vCPUs (AMD EPYC).", "r²SCAN response to a field in VASP, 4 runs (97 to 102 atoms): 2,616 to 4,198 s each on 16 vCPUs (AMD EPYC).", "r²SCAN+rVV10 force constants in VASP, 4 runs (97 to 102 atoms): 882 to 1,344 s each on 16 vCPUs (AMD EPYC).", "r²SCAN+rVV10 elastic constants in VASP, 6 runs (96 to 102 atoms): 1,340 to 4,345 s each on 16 vCPUs (AMD EPYC, Intel Xeon).", "HSE06 levels in VASP, 4 runs (97 to 102 atoms): 430 to 584 s each on 16 vCPUs (AMD EPYC).", "r²SCAN optical spectrum in VASP, 4 runs (97 to 102 atoms): 733 to 1,508 s each on 16 vCPUs (AMD EPYC, Intel Xeon)."]}